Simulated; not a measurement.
{"formula": "BaPd2BiSb", "space_group": "P2_1/m", "property": "relaxed structure and formation energy", "method": {"name": "r²SCAN+rVV10", "program": "our DFT code"}, "notes": ["A learned potential took the relaxation's first steps, and DFT finished it. No distortion of lower symmetry was looked for, except any that an order of spins or orbitals brings, so the crystal may be unstable against one.", "The values with spin–orbit coupling rest on a further run, with no atom moved. All the others leave it out. In our tests on six compounds, our DFT code and VASP differed by 0.01 eV per atom on average in the coupling's effect on the formation energy.", "The hull is built from a list of measured and predicted phases of these elements, in the same method. Most of those were relaxed by a learned potential and then loosely by DFT, which in a few left the potential's cell as it was.", "In our tests the cohesive energies of 22 transition metals missed by 0.4 eV per atom on average, and a compound carries its elements' errors in proportion.", "Without spin–orbit coupling, which lowers free atoms of Tl, Pb, Bi and Po, the cohesive energy is too high.", "The states at the Fermi level are averaged over about 0.1 eV.", "A label such as Pd1 counts that element's sites, in the structure's order.", "Our list of phases has no other structure of this formula, so none was compared."], "structure": {"cell": {"a": 4.81, "b": 4.785, "c": 10.872, "beta": 90.76}, "sites": [["Ba", "2e", 0.2462, 0.25, 0.2386], ["Pd", "2e", 0.2515, 0.25, 0.6379], ["Pd", "2e", 0.7843, 0.25, 0.0008], ["Bi", "2e", 0.749, 0.25, 0.5004], ["Sb", "2e", 0.2708, 0.25, 0.8831]], "relaxed_in": "r²SCAN+rVV10", "before_relaxation": {"source": "a calculated one, made by putting other elements into a structure from the Materials Project or the Crystallography Open Database and relaxing it with the learned potential PET-OMat", "space_group": "P2_1/m", "cell": {"a": 4.898, "b": 4.845, "c": 10.976, "beta": 90.9}, "sites": [["Ba", "2e", 0.2452, 0.25, 0.2378], ["Pd", "2e", 0.2543, 0.25, 0.6377], ["Pd", "2e", 0.7923, 0.25, 0.0014], ["Bi", "2e", 0.7509, 0.25, 0.5007], ["Sb", "2e", 0.2764, 0.25, 0.8836]]}}, "values": {"formation_energy_eV_per_atom": -0.806, "energy_above_hull_meV_per_atom": 0, "cohesive_energy_eV_per_atom": 4.1, "band_gap_eV": 0.0, "states_at_fermi_level_per_eV_per_atom": 0.48, "unenhanced_sommerfeld_coefficient_mJ_per_K2_per_mol_of_atoms": 1.14, "density_g_per_cm3": 9.04, "volume_Å3_per_atom": 25.03, "magnetic_order": "none", "formation_energy_with_spin_orbit_eV_per_atom": -0.79, "band_gap_with_spin_orbit_eV": 0.0, "states_at_fermi_level_with_spin_orbit_per_eV_per_atom": 0.48, "dimensions_of_bonding": 3, "is_polar": false, "nearest_neighbours_Å": {"Pd–Sb": 2.67, "Pd–Bi": 2.82, "Ba–Pd": 3.39}, "neighbours": {"Ba": "8 Pd at 3.39 to 3.68 Å, 4 Sb (2 at 3.60 and 2 at 3.68 Å) and 4 Bi (3 at 3.71 and 1 at 3.74 Å) [1 more Sb at 3.87 Å]", "Pd1": "1 Sb at 2.67 Å, 4 Bi (1 at 2.82, 2 at 2.83 and 1 at 2.84 Å) and 4 Ba (2 at 3.64 and 2 at 3.65 Å)", "Pd2": "4 Sb (1 at 2.68, 2 at 2.72 and 1 at 2.77 Å), 2 Pd at 3.17 Å and 4 Ba (1 at 3.39, 2 at 3.54 and 1 at 3.68 Å) [2 more Pd at 3.63 Å]", "Bi": "4 Pd (1 at 2.82, 2 at 2.83 and 1 at 2.84 Å), 4 Bi (2 at 3.39 and 2 at 3.40 Å) and 4 Ba (3 at 3.71 and 1 at 3.74 Å) [distorted cuboctahedron]", "Sb": "5 Pd at 2.67 to 2.77 Å and 4 Ba (2 at 3.60 and 2 at 3.68 Å) [1 more Ba at 3.87 Å]"}, "lowest_mixture_of_other_formulas": [{"formula": "Ba2Pd4BiSb3", "space_group": "P-4m2", "share_of_atoms": 0.667, "formation_energy_eV_per_atom": -0.837, "structure_is_from": "Alexandria"}, {"formula": "BaPd2Bi2", "space_group": "P2_1/m", "share_of_atoms": 0.333, "formation_energy_eV_per_atom": -0.706, "structure_is_from": "the Materials Project"}], "energy_above_that_mixture_meV_per_atom": -13}, "notes_on_the_results": {"notes": ["The formation energy is relative to bcc Ba, fcc Pd (ferromagnetic in r²SCAN+rVV10, unlike the real metal; the moments lower that metal by about 10 meV per Pd atom), rhombohedral Bi and rhombohedral Sb.", "The relaxed crystal is itself among the listed phases, one from OQMD.", "No lower state came from starting with parallel or opposed spins."], "on_the_method": {"known_error": "On compounds with a large volume per atom in our tests, it missed measured formation enthalpies by 0.06 eV per atom and volumes by 1.7% on average. Its competing phases and elements may have used any of our builds. Put on one zero, their energies agreed within 0.13 meV per atom in nine of ten, but about one magnetic run in fifty ended in another state."}}, "run_times": {"relaxation_and_ground_state": ["The learned potential PET-MAD, first guess at the structure, which DFT may not use (10 atoms): 12 s on 4 vCPUs (AMD EPYC).", "Our DFT code, r²SCAN+rVV10 single point, 3 runs (10 atoms): from 14 s (128 k-points, light settings) to 17 s (40 k-points, spin-polarised) on 4 vCPUs (AMD EPYC), summing to 47 s.", "Our DFT code, r²SCAN+rVV10 single point, 9 runs: from 9 s (10 atoms, 128 k-points, spin-polarised, light settings) to 34 s (20 atoms, 64 k-points, spin-polarised, light settings) on 16 vCPUs (AMD EPYC), summing to 2.5 min.", "Our DFT code, r²SCAN+rVV10 relaxation (10 atoms, 144 k-points, 5 steps): 13 s on 16 vCPUs (AMD EPYC).", "Our DFT code, r²SCAN+rVV10 single point with band energies (10 atoms, 168 k-points, bands at 254 k-points): 15 s on 16 vCPUs (AMD EPYC).", "Our DFT code, r²SCAN+rVV10 single point with density of states (10 atoms, 72 k-points, 576-point k-mesh for the density of states): 15 s on 16 vCPUs (AMD EPYC).", "Our DFT code, r²SCAN+rVV10+SOC single point with density of states (10 atoms, 72 k-points, 576-point k-mesh for the density of states): 43 s on 16 vCPUs (AMD EPYC).", "Together these used 67 vCPU-minutes."]}}